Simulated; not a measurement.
{"formula": "PbS", "space_group": "Fm-3m", "property": "quasiparticle band gap", "method": {"name": "G₀W₀ from r²SCAN, without phonons or spin–orbit coupling, but for the values that name the coupling", "program": "dft", "known_error": "In our tests on nine simple compounds of Tl, Pb or Bi, G₀W₀ from r²SCAN was 0.3 eV too wide on average with spin–orbit coupling."}, "notes": ["For the gap with spin–orbit coupling, each band edge is moved as the coupling moves it in r²SCAN.", "The DFT code gives the quasiparticle levels, and our own scripts extrapolate them in plane waves and k-points and interpolate them onto a denser mesh of k-points.", "The remaining notes are on the crystal's structure and ground state.", "The ground state's two gaps alone don't show whether spin–orbit coupling has inverted the bands."], "values": {"band_gap_eV": 0.92, "gap_type": "direct", "valence_top_at": "L", "conduction_bottom_at": "L", "least_direct_gap_eV": 0.92, "numerical_error_eV": 0.06, "quasiparticle_weight_at_valence_top": 0.77, "quasiparticle_weight_at_conduction_bottom": 0.79, "gap_between_the_same_states_in_r²SCAN_eV": 0.63, "gap_between_the_same_states_with_bare_exchange_eV": 4.7, "band_gap_with_spin_orbit_eV": 0.42, "least_direct_gap_with_spin_orbit_eV": 0.42}, "measured": ["The measured band gap is 0.289 eV, at 4.2 K, by infrared absorption spectroscopy, on a natural sample, taken here to be of the form with space group Fm-3m (Lian, thesis, 2005).", "A measured gap includes the effects of vibrations and of spin–orbit coupling, which usually narrow it, and an optical one is lower again by the exciton's binding. Where the gap is indirect, a value that isn't said to be direct or indirect may be the lowest direct gap.", "Measured: band gap 0.4 eV (galena).", "Measured: band gap 0.4 eV (bulk).", "Measured: band gap 0.41 eV (direct).", "Measured: smallest direct gap 0.41 eV (rocksalt, 300 K).", "Measured: smallest direct gap 0.41 eV (rocksalt, 300 K, direct)."], "structure": {"cell": {"a": 5.941}, "sites": [["Pb", "4a", 0, 0, 0], ["S", "4b", 0.5, 0.5, 0.5]], "relaxed_in": "r²SCAN+rVV10", "starting_structure": "a measured one from the Crystallography Open Database"}, "ground_state": {"method": "r²SCAN+rVV10", "program": "dft", "energy_above_hull_meV_per_atom": 0, "band_gap_eV": 0.59, "band_gap_with_spin_orbit_eV": 0.1, "magnetic_order": "none"}, "notes_on_the_results": {"notes": ["G₀W₀ starts from r²SCAN without rVV10, whose gap on this structure is 0.63 eV.", "On 512 k-points, with the screening and the empty bands cut off at 100 eV, G₀W₀'s gap is an unconverged 0.69 eV. Extrapolating the mesh, from 128 and 512 points, changes that by +0.02 eV. Extrapolating the basis, by runs with harder PAW files and cutoffs of up to 600 eV on a coarser mesh, changes it by +0.21 eV. The numerical error is about ±0.06 eV, mostly from the basis.", "With the coupling, r²SCAN's least direct gap is 0.13 eV. Its bands are taken not to be inverted, since the states on the gap's two sides don't exchange their weights on the elements."]}, "run_times": {"this_property": ["G₀W₀@r²SCAN quasiparticle energies with their ground state, 6 runs (2 atoms): from 2 s (2×2×2 k-mesh, 129 bands, 100 eV screening cutoff) to 2.7 min (2×2×2 k-mesh, 1,764 bands, 600 eV screening cutoff) on 4 vCPUs (Intel Xeon), summing to 5.8 min.", "r²SCAN+rVV10 single point with band energies (2 atoms, 432 k-points, bands at 25 k-points): 2 s on 4 vCPUs (Intel Xeon).", "r²SCAN single point, 2 runs (2 atoms): 1 s (9×9×9 k-mesh) and 2 s (6×6×6 k-mesh) on 4 vCPUs (Intel Xeon).", "r²SCAN single point with band energies, 3 runs (2 atoms): from 1 s (432 k-points, bands at 12 k-points) to 6 s (7×7×7 k-mesh, bands at 6 k-points) on 4 vCPUs (Intel Xeon), summing to 12 s.", "r²SCAN+SOC single point with band energies, 2 runs (2 atoms, 7×7×7 k-mesh): 4 s (bands at 6 k-points) and 17 s (with a search for the band edges) on 4 vCPUs (Intel Xeon).", "Together these used 26 vCPU-minutes."]}}